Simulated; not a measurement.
{"formula": "Cd8Te7Se", "space_group": "F-43m", "property": "barrier to an ion's migration", "of": {"ion": "Cd", "charge": 2, "mechanism": "vacancy", "path": "the easiest"}, "method": {"name": "HSE06 in a supercell, on paths from nudged elastic bands in the learned potential PET-MAD", "program": "The DFT code, with UPET 0.3.1 and ASE 3.30 for the paths", "known_error": "In our tests on 21 barriers of charged defects in insulators, nearly all of them vacancies, HSE06 missed the measured one by 0.16 eV on average and was too low in 17, where r²SCAN missed by 0.13 eV."}, "notes": ["The barrier is the least energy, above the lowest form of one isolated vacancy, at which the hops that were found join into an endless path. The energy to make the vacancy, its binding to other defects, and zero-point motion are left out.", "The potential's own values and the size corrections come from structures that the learned potential PET-MAD relaxed and DFT didn't. The potential was trained on r²SCAN, and has no notion of charge.", "Each energy has its own size correction, for the strain between the defect and its periodic copies, which the potential finds in a cell of 256 atoms. By a sum over point charges, the charge's interaction with its copies makes the barrier too high by about 0.5 eV divided by the static permittivity, which wasn't calculated.", "HSE06 samples the supercell's whole zone with a mesh of 4 k-points.", "An element's sites are numbered in the order in which the structure lists them.", "Fixed settings of the search for hops, unless a run says otherwise: BFGS relaxes the defect's forms to 0.015 eV/Å or for 150 steps, whichever comes first. A band starts with 5 to 9 images between its ends, and has springs of 1 eV/Å² and the improved tangent. FIRE moves it to 0.3 eV/Å or for 25 steps, and then, with its top image climbing and looser limits for the others, to 0.04 eV/Å or for 80 steps. A band that passes a resting place is split there. A top image that hasn't settled is then moved on its own, by BFGS. A hop is given up if its ends relax to other places, if over 0.12 eV/Å is left on its top image, or if an atom jumps over 2.2 Å between images. In a larger cell BFGS relaxes each form and saddle to 0.01 eV/Å or for 110 steps, with a saddle kept from moving along its band. Any band still running 120 minutes into the search is stopped, and so is any relaxation at 180 minutes.", "Fixed settings of DFT's correction of a hop: it takes up to 10 quasi-Newton steps, which start from the potential's force constants and move no atom over 0.2 Å. They end once the next is predicted to change the energy by under 0.02 eV, or 0.06 after the last that is allowed, and that change is added. A saddle whose first forces reach 0.15 eV/Å (rms) is also tested by a step off it, if any step is left. HSE06 takes its own such steps after the semilocal functional's, from that one's geometry and force constants wherever it has settled the cell.", "The values leave out spin–orbit coupling.", "The remaining notes are on the crystal's structure and ground state.", "Without spin–orbit coupling, a narrow gap in r²SCAN+rVV10 of a compound of Sb, Te, Hg or Tl can be too wide as well as too narrow.", "With spin–orbit coupling a gap in r²SCAN+rVV10 is usually too narrow, so it needn't be nearer the real one than the gap without."], "caution": "Some of these results are doubtful; see the notes after them.", "structure": {"cell": {"a": 12.931}, "sites": [["Cd", "16e", 0.1254, 0.1254, 0.1254], ["Cd", "16e", 0.6201, 0.6201, 0.6201], ["Te", "4a", 0, 0, 0], ["Te", "24g", 0.5011, 0.25, 0.25], ["Se", "4b", 0.5, 0.5, 0.5]], "relaxed_in": "r²SCAN+rVV10", "starting_structure": "an ordered model of a disordered alloy, made by putting other elements into a structure from the Materials Project or the Crystallography Open Database and relaxing it with the learned potential PET-OMat"}, "values": {"barrier_eV": 0.93, "path_crosses_the_crystal": "in all three directions", "hops_calculated_in_DFT": [{"between": "Cd2 and Cd2", "length_Å": 4.39, "direction": "along ⟨110⟩", "saddle_above_the_lowest_form_eV": 0.92}, {"between": "Cd2 and Cd2", "length_Å": 4.75, "direction": "along ⟨110⟩", "saddle_above_the_lowest_form_eV": 0.93}, {"between": "Cd1 and Cd1", "length_Å": 4.56, "direction": "along ⟨110⟩", "saddle_above_the_lowest_form_eV": 1.01}, {"between": "Cd2 and Cd1", "length_Å": 4.57, "direction": "along ⟨110⟩", "saddle_above_the_lowest_form_eV": 1.13}, {"between": "Cd1 and Cd1", "length_Å": 4.59, "direction": "along ⟨110⟩", "saddle_above_the_lowest_form_eV": 1.15}], "energy_above_the_lowest_form_eV": {"Cd2": 0.0, "Cd1": 0.04}, "neighbours_of_the_moving_ion": {"at_the_limiting_saddle": "3 Te at 2.72 to 2.92 Å, 2 more Te at 3.39 Å and 2 Cd at 3.72 Å", "nearest_other_atom_there": "Te at 4.10 Å", "nearest_Te_there_had_they_not_moved": "2.43 to 3.01 Å", "nearest_Te_when_it_is_on_its_lattice_site": "3 at 2.83 Å"}, "size_correction_in_the_barrier_eV": -0.04, "by_the_learned_potential_alone": {"barrier_eV": 0.98, "energies_along_the_limiting_hop_without_size_correction_eV": [0.05, 0.25, 0.65, 0.97, 1.03, 0.97, 0.84, 0.65, 0.44, 0.18, 0.05], "limiting_hop_bows_by_Å": 0.9}}, "ground_state": {"method": "r²SCAN+rVV10", "program": "dft", "energy_above_hull_meV_per_atom": 7, "magnetic_order": "none"}, "notes_on_the_results": {"notes": ["The supercell has 64 atoms and repeats every 12.9 Å, with the crystal's lattice held. The vacancy is made by removing Cd²⁺, against a uniform background charge, so no polaron goes with it. The lattice is r²SCAN+rVV10's, and HSE06's own could give another barrier. Nothing is added to HSE06 for the dispersion forces that the ground state's method has. The potential has no notion of charge, so its own energies may be those of another charge.", "As the potential relaxes it, without DFT, the vacancy is lowest at Cd1. It is 0.04 eV higher at Cd2.", "For the lowest vacancy, the other form and 1 of the other saddles, DFT's energy is that of a structure which the potential relaxed and DFT didn't, since DFT's forces on it were already small.", "For comparison, r²SCAN+rVV10 by the DFT code puts the limiting saddle 0.89 eV above the same form of the vacancy, with the same correction for the cell's size, where HSE06 has 0.93. The semilocal functional's forces were already small for the vacancy, which it left as the potential had relaxed it.", "On the vacancy as the potential had relaxed it, HSE06 found forces of 0.05 eV/Å (rms), so small that the gain from relaxing was only estimated. On the saddle as r²SCAN+rVV10 had relaxed it, HSE06 found forces of 0.03 eV/Å (rms), so small that the gain from relaxing was only estimated.", "In the supercell the potential has 1.03 eV for the saddle that limits its own easiest path, and on the same structures, with no atom moved, a second potential, PET-OMat, has 0.98 eV.", "The search follows a limited number of forms and hops, and can miss a lower path. Of 7 candidate hops, 5 were followed to a saddle.", "The remaining notes are on the crystal's structure and ground state.", "The ground state's band edges weren't searched for again with spin–orbit coupling, so its gap with that may be too wide."]}, "run_times": {"this_property": ["HSE06 single point (16 atoms, 2×2×2 k-mesh): 11 s on 16 vCPUs (AMD EPYC).", "HSE06 single point, 9 runs (63 atoms, 4 k-points, charged cell): 2.1 to 2.8 min each on 32 vCPUs (AMD EPYC), summing to 22 min.", "r²SCAN+rVV10 single point (16 atoms, 2×2×2 k-mesh): 20 s on 4 vCPUs (Intel Xeon).", "r²SCAN+rVV10 single point, 9 runs (63 atoms, 4 k-points, charged cell): 23 to 47 s each on 16 vCPUs (AMD EPYC), summing to 4.9 min.", "The learned potential PET-MAD, relaxations and nudged elastic bands for a vacancy's hops (63 atoms, at least 5 paths, minima and saddles relaxed again with 255 atoms): 3.2 min on 16 vCPUs (AMD EPYC).", "The learned potential PET-MAD, finite-difference Hessian to precondition DFT's steps, 7 runs (63 atoms): 47 to 61 s each on 4 vCPUs (AMD EPYC), summing to 6.3 min.", "Together these used 14 vCPU-hours."]}}